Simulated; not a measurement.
{"formula": "Mg0.111Zn0.889Te", "space_group": "F-43m", "property": "random alloy", "of": {"alloy": "Mg1-xZnxTe", "x": 0.889}, "method": {"name": "r²SCAN+rVV10 on a special quasirandom cell of 90 atoms, at 0 K and without the entropy of mixing; the gap is HSE06's without spin–orbit coupling, self-consistent on one k-point, plus what a dense mesh adds in the end members, and with degenerate band edges averaged", "program": "The DFT code, and icet 4.0 for the arrangement", "known_error": "In our tests on 14 alloys of tetrahedral semiconductors, the gap (with spin–orbit coupling, where that was calculated) was on average 0.2 eV narrower than the measured one (mostly at low temperature); outside the nitrides the bowing was on average 0.1 eV off, and usually too small; and six alloys' interaction parameters lay on average 0.03 eV from those fitted to phase diagrams, usually above."}, "notes": ["The gap with spin–orbit coupling is HSE06's, less the 0.27 eV that the coupling takes from the end members' gaps in r²SCAN+rVV10, in proportion.", "The distances are means over each shared site's 4 nearest atoms.", "The formation energy is relative to hcp Zn, hcp Mg and trigonal Te."], "values": {"band_gap_eV": 2.39, "band_gap_with_spin_orbit_eV": 2.12, "gap_type": "direct", "valence_top_at": "Γ", "conduction_bottom_at": "Γ", "bowing_at_this_x_eV": 0.48, "end_members_gaps_in_this_structure_eV": {"MgTe": 3.33, "ZnTe": 2.32}, "mixing_energy_meV_per_atom": 7.0, "interaction_parameter_eV_per_shared_site": 0.141, "formation_energy_eV_per_atom": -0.582, "density_g_per_cm3": 5.46, "volume_Å3_per_atom": 28.67, "volume_above_vegards_law_percent": 0.0, "mean_nearest_neighbour_distances_Å": {"Mg–Te": 2.75, "Zn–Te": 2.64}}, "structure": {"cell": {"a": 6.121}, "sites": [[{"Mg": 0.111, "Zn": 0.889}, "4a", 0, 0, 0], ["Te", "4c", 0.25, 0.25, 0.25]], "relaxed_in": "r²SCAN+rVV10", "starting_structure": "one between the relaxed MgTe and ZnTe, both begun in the structure of MgTe, which is a calculated one from the Open Quantum Materials Database"}, "ground_state": {"method": "r²SCAN+rVV10", "program": "dft", "energy_above_hull_meV_per_atom": 7}, "notes_on_the_results": {"notes": ["The structure is the supercell's average, in MgTe's symmetry, and the atoms lie up to 0.16 Å from its sites. A learned potential took the relaxation's first steps, and DFT finished it."]}, "run_times": {"this_property": ["r²SCAN+rVV10 single point, 3 runs (2 atoms): from 2 s (5×5×5 k-mesh) to 6 s (8×8×8 k-mesh) on 4 vCPUs, summing to 12 s.", "r²SCAN+rVV10 relaxation (2 atoms, 5×5×5 k-mesh, 4 steps): 3 s on 4 vCPUs (Intel Xeon 6975P-C).", "r²SCAN+rVV10 single point with band energies, 2 runs (2 atoms, 5×5×5 k-mesh): 2 s (bands at 47 k-points) and 2 s (bands at 11 k-points) on 4 vCPUs (AMD EPYC).", "r²SCAN+rVV10+SOC single point with band energies, 2 runs (2 atoms, 5×5×5 k-mesh): 3 s (bands at 8 k-points) and 3 s (with a search for the band edges over many further k-points) on 4 vCPUs (AMD EPYC).", "The learned potential PET-MAD, first guess at the structure, which DFT may not use (2 atoms): 7 s on 4 vCPUs (AMD EPYC).", "r²SCAN+rVV10 single point, 4 runs (2 atoms): from 4 s to 10 s (both of those: 360 k-points) on 4 vCPUs (AMD EPYC), summing to 24 s.", "r²SCAN+rVV10 relaxation (2 atoms, 6×6×6 k-mesh, 4 steps): 7 s on 4 vCPUs (AMD EPYC).", "r²SCAN+rVV10 relaxation (90 atoms, 2×2×2 k-mesh, 4 steps): 2.9 min on 16 vCPUs (AMD EPYC).", "r²SCAN+rVV10 single point with band energies, 4 runs (2 atoms): from 3 s to 6 s (both of those: 45 k-points, bands at 5 k-points) on 4 vCPUs (AMD EPYC), summing to 19 s.", "r²SCAN+rVV10 single point with band energies (90 atoms, 1 k-point, bands at 5 k-points): 52 s on 16 vCPUs (AMD EPYC).", "The learned potential PET-MAD, relaxations of the shaken end members, with the choice of their supercell (90 atoms): 50 s on 4 vCPUs (AMD EPYC).", "HSE06 single point with band energies, 4 runs (2 atoms, bands at 5 k-points): from 4 s (4×4×4 k-mesh) to 9 s (6×6×6 k-mesh) on 16 vCPUs, summing to 29 s.", "icet and the learned potential PET-MAD, search for a special quasirandom structure, and its relaxation to start DFT from (90 atoms): 40 s on 4 vCPUs (AMD EPYC).", "r²SCAN+rVV10+SOC single point with band energies, 2 runs (2 atoms, 45 k-points, bands at 5 k-points): 7 to 8 s each on 4 vCPUs (AMD EPYC).", "HSE06 single point with unfolded bands (90 atoms, 1 k-point, bands at 2 k-points): 40 min on 32 vCPUs (AMD EPYC).", "Together these used 22 vCPU-hours.", "Of these, the runs added for a random alloy's supercell (methods run: r²SCAN+rVV10, a learned potential, HSE06, r²SCAN+rVV10+SOC) used 22 vCPU-hours.", "A calculation may also rest on runs that weren't added for it.", "Its runs, timed or not, include those on its pure end members."]}}